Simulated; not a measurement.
{"formula": "FeIr2", "space_group": "P-3m1", "property": "band gap", "method": {"name": "HSE06, without phonons or spin–orbit coupling", "program": "dft", "known_error": "In our tests HSE06 closed several narrow gaps, of up to 0.3 eV, and an optical one of 0.75 eV. A zero can also be false where the real crystal has a lower symmetry."}, "notes": ["The remaining notes are on the crystal's structure and ground state.", "r²SCAN puts the magnetic metals Cr, Fe and Co too low in energy beside many of their compounds, so one that has been made can seem unstable, most of all where that element is among its competing phases.", "r²SCAN can give a metal moments that are too large, or that the real one lacks, and can choose the wrong order."], "caution": "The crystal's structure or ground state is in some doubt; see the notes after the results.", "values": {"band_gap_eV": 0.0}, "structure": {"cell": {"a": 2.701, "c": 6.473}, "sites": [["Fe", "1a", 0, 0, 0], ["Ir", "2d", "1/3", "2/3", 0.322]], "relaxed_in": "r²SCAN", "starting_structure": "a calculated one from the Alexandria database"}, "ground_state": {"method": "r²SCAN", "program": "dft", "energy_above_hull_meV_per_atom": 95, "band_gap_eV": 0.0, "band_gap_with_spin_orbit_eV": 0.0, "magnetic_order": "antiferromagnetic", "kind_of_order_is_decided_in_this_method": false}, "notes_on_the_results": {"notes": ["The remaining notes are on the crystal's structure and ground state.", "Another structure of this formula, one from Alexandria in space group C2/m, lies 45 meV per atom below the crystal.", "The magnetic order is undecided, since the lowest states are too close to rank with confidence."]}, "run_times": {"this_property": ["HSE06 single point with band energies (6 atoms, 225 k-points, bands at 6 k-points, spin-polarised): 33 s on 16 vCPUs (AMD EPYC).", "HSE06 single point (6 atoms, 225 k-points, spin-polarised): 12 s on 16 vCPUs (AMD EPYC).", "Together these used 12 vCPU-minutes."]}}